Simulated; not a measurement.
{"formula": "Ba2ZrVO6", "space_group": "I4/mmm", "property": "lattice thermal conductivity", "of": {"temperature_K": 600}, "method": {"name": "the phonons' Boltzmann equation with three-phonon, four-phonon and isotope scattering but none by spins, and wave-like tunnelling between branches, on forces from r²SCAN+U", "program": "The DFT code, phono3py 4.13 and FourPhonon 1.3, with our own scripts for the force constants", "known_error": "Our test against measurement left out runs that failed such a check."}, "notes": ["The crystal is taken as perfectly ordered, and any mixing of its elements on one kind of site, as in a solid solution, would usually lower the conductivity, and greatly if their masses differ widely.", "Wavevectors q are in the reciprocal axes of the conventional cell.", "The remaining notes are on the crystal's structure and ground state.", "r²SCAN+U can choose the wrong magnetic order, or give one to a crystal that really has none.", "A U can give moments to a compound with one d electron that really has none, as it does the metal SrVO₃, and VO₂, whose ions really pair."], "caution": "Some of these results are doubtful; see the notes after them.", "values": {"conductivity_W_per_m_K": null}, "structure": {"cell": {"a": 5.806, "c": 8.027}, "sites": [["Ba", "4d", 0, 0.5, 0.25], ["Zr", "2a", 0, 0, 0], ["V", "2b", 0, 0, 0.5], ["O", "4e", 0, 0, 0.2663], ["O", "8h", 0.2547, 0.2547, 0]], "relaxed_in": "r²SCAN+U (U = 1 eV on V)", "starting_structure": "a calculated one from the Alexandria database"}, "ground_state": {"method": "r²SCAN+U", "program": "dft", "energy_above_hull_meV_per_atom": 38, "magnetic_order": "antiferromagnetic"}, "notes_on_the_results": {"notes": ["The conductivity isn't settled, since the fitted force constants miss the cubic forces by 27.4%, where the limit is 25%. That is a failure of the fit, which in a magnet or a metal can come of the electrons changing their state as the atoms move.", "The solution itself came to 3.28 W/(m K), as a mean over directions. That and the figures below may be far off, and count as no values. The force constants were fitted to the forces in 44 randomly displaced supercells, with Born charges found by perturbation theory with PBEsol+U, on the crystal as relaxed in that, with a U of 2.4 eV on V.", "By direction, the solution came to 3.13 W/(m K) in the plane of a and b, and 3.60 along c.", "The forces are those of the antiferromagnetic state that was calculated, at 0 K. Its spins or orbitals then have less symmetry than the crystal, so the fit averages the force constants over their domains, and misses the harmonic forces by 6.1%. Heat that the spins carry is left out, and so is their scattering of phonons. That scattering would lower the lattice's part, above all where the spins are disordered. In our test at 300 K, MnF₂, MnO and MnTe, and NiO and Fe₂O₃ with a U, came out at 0.7 to 1.4 times their measured conductivities, but Cr₂O₃ at 3.4 times.", "The heat capacity is 2.90 MJ/(m³ K). In displacements as large as classical thermal motion's, the cubic forces are 21% of the harmonic ones. The strongest bonds set that figure, which says little of a loosely held atom. Over all the modes, most of which carry little heat, the phonons' widths are on average 6.3% of their frequencies. Four-phonon collisions make 12% of the scattering of those that carry the heat.", "Half of the heat is carried by phonons below 88 cm⁻¹, and nine tenths below 281, in a spectrum that reaches 774. Half is carried by free paths of over 4.2 nm, in modes that hold 2.1% of the heat capacity. Half is carried by phonons that are faster than 3.2 km/s, and half by those that live longer than 2.0 ps. These medians follow whichever modes still carry the heat, so more scattering can raise them.", "By frequency, in steps of 50 cm⁻¹ from zero, the shares of the heat are 25, 28, 5, 20, 9, 4, 3 and 3%, with 3% above 400. By branch, counted from the lowest at each wavevector, the first 6 carry 14, 24, 17, 1, 1 and 1%, and the other 24 together 42%.", "These are the 8 modes with the largest shares of the heat on this mesh of 810 wavevectors, each with its number of equivalent wavevectors, its frequency, speed and lifetime, and their joint share: branch 3 at q = (1/9, 0, 0), ×4, 42 cm⁻¹, 6.3 km/s, 10 ps, 3.9%; branch 3 at q = (1/9, 0, 1/5), ×8, 70 cm⁻¹, 5.8 km/s, 5.6 ps, 3.9%; branch 2 at q = (1/9, 0, 0), ×4, 25 cm⁻¹, 3.8 km/s, 27 ps, 3.6%; branch 2 at q = (1/9, 1/9, 0), ×4, 36 cm⁻¹, 3.8 km/s, 27 ps, 3.3%; branch 2 at q = (1/9, 1/9, 1/5), ×8, 47 cm⁻¹, 3.4 km/s, 14 ps, 2.8%; branch 3 at q = (1/9, 1/9, 1/5), ×8, 79 cm⁻¹, 5.3 km/s, 4.6 ps, 2.3%; branch 2 at q = (1/9, 0, 1/5), ×8, 39 cm⁻¹, 3.4 km/s, 9.5 ps, 2.2%; branch 1 at q = (0, 0, 1/5), ×2, 32 cm⁻¹, 3.6 km/s, 22 ps, 1.9%. The modes nearest Γ also stand for the longer waves that the mesh misses, so their shares, and those of the lowest frequencies, depend on the mesh.", "It would be 12% higher without four-phonon scattering, the same with one isotope of each element, and the same by relaxation times, which treat every collision as resisting the flow. Tunnelling between modes gives 23% of it, or 0.75 W/(m K), which is left out of the shares of the heat above. Our own correction for the longest sound waves, which phono3py's mesh samples poorly, gives 9% of the conductivity. In grains of 100 nm, whose walls scatter every phonon, it is 2.87 W/(m K), or 88% as much. That includes 0.75 W/(m K) of tunnelling, which was calculated again with the walls' scattering added to the modes' widths. Of the heat in those grains, tunnelling aside, half is carried below 117 cm⁻¹ and nine tenths below 310, and the lowest three branches carry 47%. With tunnelling, the conductivity within such a grain is 2.71 W/(m K) along a, 2.71 along b and 3.20 along c. Tunnelling isn't calculated again for the mean values without four-phonon scattering and with one isotope of each element, but is held at 0.75 W/(m K).", "By the fitted force constants, the lowest optical mode at Γ is 124 cm⁻¹, moving the atoms mostly perpendicular to c, with 100% of its kinetic energy on Ba; and the lowest mode of the waves that double the cell, at q = (1/2, 0, 1/2), is 93 cm⁻¹, moving the atoms mostly perpendicular to c, with 85% of its kinetic energy on Ba and 12% on Zr. A mode can be low because its atoms are heavy, so these shares needn't show which atom is held most loosely.", "At 600 K its phonons are strongly damped. Heat then also shifts their frequencies, which is left out, and can change the value by a third or more.", "A separate calculation of its harmonic spectrum, by frozen waves, found no imaginary mode at its own wavevectors.", "The remaining notes are on the crystal's structure and ground state.", "The lowest calculated mixture of competing phases rests on the fitted energy of V, with which that metal's compounds are usually off by 0.1 eV for each of its atoms, and seldom by over 0.3. Alloys and other metal-rich compounds of V are left out in r²SCAN+U, and one of them might lower the mixture."]}, "run_times": {"this_property": ["Drawing of randomly displaced supercells: 1 s on 4 vCPUs (AMD EPYC).", "r²SCAN+U single point, 48 runs (spin-polarised): from 32 s (60 atoms, 2×2×2 k-mesh) to 6.2 min (100 atoms, 12 k-points) on 16 vCPUs, summing to 1.7 h.", "PBEsol+U single point, 4 runs (20 atoms, 32 k-points, spin-polarised): from 8 s to 13 s on 4 vCPUs (AMD EPYC), summing to 42 s.", "PBEsol+U single point (20 atoms, 256 k-points, spin-polarised): 26 s on 16 vCPUs (Intel Xeon).", "PBEsol+U search for the lowest filling of the orbitals, 2 runs (20 atoms, 8 k-points, spin-polarised, light settings): 4 to 26 s each on 4 vCPUs (AMD EPYC).", "PBEsol+U relaxation, 2 runs (20 atoms, spin-polarised): 14 s (150 k-points, 2 steps) and 19 s (72 k-points, 8 steps) on 16 vCPUs (Intel Xeon).", "PBEsol+U single point with band energies, 3 runs (20 atoms, 150 k-points, spin-polarised): from 9 s (bands at 7 k-points) to 29 s (bands at 110 k-points) on 16 vCPUs, summing to 55 s.", "PBEsol+U DFPT permittivity and Born charges with their ground state (20 atoms, 150 k-points, further k-points of its own for the field's response, spin-polarised): 2.2 min on 16 vCPUs (AMD EPYC).", "phono3py and FourPhonon, phonon Boltzmann transport with three-phonon scattering and randomly sampled four-phonon processes, after a fit of force constants to given forces (10 atoms, 810 three-phonon q-points): 2.3 min on 16 vCPUs (AMD EPYC).", "Together these used 29 vCPU-hours."]}}